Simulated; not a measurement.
{"formula": "Ca3La2Rh2", "space_group": "C2/m", "property": "electric field gradients and quadrupole couplings", "method": {"name": "r²SCAN", "program": "dft", "known_error": "In our tests on 74 crystals, 83 quadrupole couplings of various elements lay typically 10% from the measured ones, and within 25% four times in five, though small ones can be far off."}, "notes": ["The gradients are for atoms at rest. Vzz is the tensor's principal value of largest size. A coupling is the size of eQVzz/h, for the isotope's tabulated quadrupole moment Q (Stone, IAEA, INDC(NDS)-0833, 2021). A site's number counts its element's sites in the structure's order."], "caution": "Some of these results are doubtful; see the notes after them.", "structure": {"cell": {"a": 13.05, "b": 3.978, "c": 8.82, "beta": 111.54}, "sites": [["Ca", "2a", 0, 0, 0], ["Ca", "4i", 0.1271, 0, 0.4204], ["La", "4i", 0.3249, 0, 0.1887], ["Rh", "4i", 0.3094, 0, 0.8021]], "relaxed_in": "r²SCAN", "starting_structure": "a calculated one from the Alexandria database"}, "values": {"sites": {"Ca1": {"Vzz_1e21_V_per_m2": 4.41, "asymmetry": 0.19, "isotope": "43Ca", "quadrupole_coupling_size_MHz": 4.35, "highest_NQR_line_MHz": 0.929}, "Ca2": {"Vzz_1e21_V_per_m2": 0.38, "asymmetry": 0.88, "isotope": "43Ca", "quadrupole_coupling_size_MHz": 0.378, "highest_NQR_line_MHz": 0.074}, "La": {"Vzz_1e21_V_per_m2": -5.26, "asymmetry": 0.69, "Vzz_axis": "at 82° to its shortest bond (to Rh)", "isotope": "139La", "quadrupole_coupling_size_MHz": 26.2, "highest_NQR_line_MHz": 5.33}, "Rh": {"Vzz_1e21_V_per_m2": -11.4, "asymmetry": 0.35}}}, "ground_state": {"method": "r²SCAN", "program": "dft", "energy_above_hull_meV_per_atom": 7, "magnetic_order": "none"}, "notes_on_the_results": {"notes": ["At Ca1, Ca2 and Rh, a coarser mesh of k-points may change the gradient by up to a quarter, or by 0.04 × 10²¹ V/m² where it is small.", "Where the asymmetry is near 1, Vzz's sign and axis say little."]}, "run_times": {"this_property": ["r²SCAN single point with electric field gradients, 2 runs (7 atoms): 15 s (972 k-points) and 32 s (2,112 k-points) on 16 vCPUs (AMD EPYC)."]}}